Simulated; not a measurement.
{"formula": "Ti2Mn3Co", "space_group": "R-3m", "property": "magnetic moments under pressure", "method": {"name": "r²SCAN, from cells of slightly less and more volume with the shape and atoms relaxed, at 0 K", "program": "dft", "known_error": "In our tests of r²SCAN on three strongly magnetic metals, the net moment's fall with pressure was within 12% of the measured one in two of them, but three times too small in YFe₂, and in 29 crystals whose d ln m/d ln V was 1 or more, another meta-GGA found no magnetic order in half, and typically differed by a factor of two in the rest."}, "notes": ["The remaining notes are on the crystal's structure and ground state.", "r²SCAN puts the magnetic metals Cr, Fe and Co too low in energy beside many of their compounds, so one that has been made can seem unstable, most of all where that element is among its competing phases.", "r²SCAN can give a metal moments that are too large, or that the real one lacks, and can choose the wrong order.", "r²SCAN's large moments on Mn made several metals' volumes over 5% too large in our tests."], "values": {"log_moment_slope_with_log_volume": null, "hydrostatic_bulk_modulus_GPa": null}, "structure": {"cell": {"a": 5.04, "c": 11.57}, "sites": [["Ti", "6c", 0, 0, 0.3756], ["Mn", "9d", 0.5, 0, 0.5], ["Co", "3a", 0, 0, 0]], "relaxed_in": "r²SCAN", "starting_structure": "a calculated one from the Alexandria database"}, "ground_state": {"method": "r²SCAN", "program": "dft", "energy_above_hull_meV_per_atom": 16, "magnetic_order": "ferrimagnetic"}, "notes_on_the_results": {"notes": ["Under pressure the stress doesn't follow the strain smoothly, as happens near a transition, so the numbers that follow may be far off, and don't count as results. With 2% less and more volume (steps of 0.02 in ln V), and the shape and atoms relaxed, in the same magnetic order, the pressure changes by +0.79 and −1.55 GPa, which is a bulk modulus of 58.7 GPa. Each 1% of volume changes a by 0.34% and c by 0.32%. The integral of the spin density's size, which is 2.43 μB per atom, changes by −4.68% when squeezed and by +3.25% when stretched, so d ln m/d ln V is 1.98. The net moment changes by −0.408 and +0.206 μB per formula unit."]}, "run_times": {"this_property": ["r²SCAN relaxation in a fixed cell, 5 runs (6 atoms, 10×10×10 k-mesh, spin-polarised): from 11 s (1 step) to 15 s (3 steps) on 16 vCPUs, summing to 67 s."]}}